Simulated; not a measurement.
{"formula": "Sc8CoZn3", "space_group": "P6_3mc", "property": "plasma frequency and Fermi velocity", "method": {"name": "r²SCAN", "program": "The DFT code and BoltzTraP2 26.3.1", "known_error": "In our tests on 28 metals, its plasma frequencies missed the measured ones by 13% in the median and were mostly too high, most of all in the magnets Fe and FeSn, at 1.7 and 2.6 times the measured."}, "notes": ["BoltzTraP2 interpolated the bands from 660 irreducible k-points. The sums over the Fermi surface are at 300 K, without spin–orbit coupling. The plasma frequency is Drude's, unscreened. All electrons are taken to have one mean free path λ, which isn't calculated. Correlations that make electrons heavier are left out.", "The remaining notes are on the crystal's structure and ground state.", "r²SCAN puts the magnetic metals Cr, Fe and Co too low in energy beside many of their compounds, so one that has been made can seem unstable, most of all where that element is among its competing phases."], "structure": {"cell": {"a": 9.336, "c": 6.368}, "sites": [["Sc", "2a", 0, 0, 0], ["Sc", "2b", "1/3", "2/3", 0.091], ["Sc", "6c", 0.1736, 0.8264, 0.7776], ["Sc", "6c", 0.4659, 0.5341, 0.4734], ["Co", "2b", "1/3", "2/3", 0.7042], ["Zn", "6c", 0.1647, 0.8353, 0.2278]], "relaxed_in": "r²SCAN", "starting_structure": "a guess, made by putting other elements into another crystal's structure, and relaxing or resizing it with learned potentials"}, "values": {"plasma_frequency_eV": 1.24, "rms_fermi_velocity_1e5_m_per_s": 1.17, "resistivity_times_mean_free_path_1e-16_ohm_m2": 43.3, "lowest_plasma_frequency_eV": 1.22, "highest_plasma_frequency_eV": 1.27, "resistivity_times_mean_free_path_along_best_axis_1e-16_ohm_m2": 35.8, "resistivity_times_mean_free_path_along_worst_axis_1e-16_ohm_m2": 48.3}, "ground_state": {"method": "r²SCAN", "program": "dft", "energy_above_hull_meV_per_atom": 9, "magnetic_order": "none"}, "notes_on_the_results": {"notes": ["The plasma frequency is 1.22 eV in the ab plane and 1.27 along c, with a root mean square of 1.24. On their own k-mesh, these sums have 0.87 states per eV and atom at the Fermi level.", "The resistivity times λ is 48.3 × 10⁻¹⁶ Ω m² in the ab plane and 35.8 along c, with a harmonic mean of 43.3."]}, "run_times": {"this_property": ["r²SCAN single point with band energies, 10 runs (24 atoms, 150 k-points): from 18 s (bands at 25 k-points) to 4.0 min (bands at 320 k-points) on 16 vCPUs, summing to 18 min.", "BoltzTraP2, band interpolation and Boltzmann transport, 5 runs (24 atoms, 14 bands): from 5 s (48 irreducible k-points) to 14 s (660 irreducible k-points) on 4 vCPUs (AMD EPYC), summing to 37 s.", "Together these used 4.9 vCPU-hours."]}}